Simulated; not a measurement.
{"formula": "TiGaAl", "space_group": "Cmcm", "property": "electric field gradients and quadrupole couplings", "method": {"name": "r²SCAN", "program": "dft", "known_error": "In our tests on 74 crystals, none a known magnet or with a U, 83 quadrupole couplings lay typically 10% from the measured ones, but small ones can be far off, and in four salts with nearly degenerate d orbitals Fe's Mössbauer splittings were mostly 1.6 to 3 times too large."}, "notes": ["The gradients are for atoms at rest. Vzz is the tensor's principal value of largest size. A coupling is the size of eQVzz/h, for the isotope's tabulated quadrupole moment Q (Stone, IAEA, INDC(NDS)-0833, 2021).", "The gradients are those of the magnetic state, whose order, uneven filling of the orbitals or slight distortion can give a site a gradient or an asymmetry that the structure's symmetry forbids. Where it makes a site's atoms differ, the largest is given. An NQR line leaves out the hyperfine field of that order, which would split it."], "caution": "Some of these results are doubtful; see the notes after them.", "values": {"sites": {"Ti": {"Vzz_1e21_V_per_m2": -2.98, "asymmetry": 0.74, "isotope": "49Ti", "quadrupole_coupling_size_MHz": 17.8, "highest_NQR_line_MHz": 3.6}, "Ga": {"Vzz_1e21_V_per_m2": 7.49, "asymmetry": 0.92, "isotope": "69Ga", "quadrupole_coupling_size_MHz": 31.0, "highest_NQR_line_MHz": 17.5}, "Al": {"Vzz_1e21_V_per_m2": -0.05, "asymmetry": 0.72, "Vzz_axis": "along b", "isotope": "27Al", "quadrupole_coupling_size_MHz": 0.191, "highest_NQR_line_MHz": 0.053}}}, "structure": {"cell": {"a": 3.872, "b": 13.237, "c": 3.709}, "sites": [["Ti", "4c", 0, 0.0853, 0.25], ["Ga", "4c", 0, 0.4253, 0.25], ["Al", "4c", 0, 0.7472, 0.25]], "relaxed_in": "r²SCAN", "starting_structure": "a calculated one from the Alexandria database"}, "ground_state": {"method": "r²SCAN", "program": "dft", "energy_above_hull_meV_per_atom": 77, "magnetic_order": "antiferromagnetic", "kind_of_order_is_decided_in_this_method": false}, "notes_on_the_results": {"notes": ["At Al, a coarser mesh of k-points changes the gradient by 16%.", "By Löwdin's projections, Al's p orbital along the axis of Vzz holds 0.79 electrons, and the two across it 0.72 each on average. These counts move charge from anions to cations, so they compare only between sites with like neighbours, and to about 0.03 electron. In our tests an imbalance of under 0.2 electron followed the gradient poorly.", "At Ti and Ga, a coarser mesh of k-points may change the gradient by up to a quarter, or by 0.04 × 10²¹ V/m² where it is small.", "Where the asymmetry is near 1, Vzz's sign and axis say little.", "The remaining notes are on the crystal's structure and ground state.", "The crystal lies 77 meV per atom above another structure of this formula, one from OQMD in space group I4_1/amd.", "The magnetic order is undecided, since the lowest states are too close to rank with confidence. DFT often gives a metal weak moments that the real one lacks, so this one's may not be real."]}, "run_times": {"this_property": ["r²SCAN single point with electric field gradients, 2 runs (12 atoms, spin-polarised): 66 s (462 k-points) and 75 s (972 k-points) on 16 vCPUs (Intel Xeon).", "r²SCAN single point (12 atoms, 560 k-points, spin-polarised): 63 s on 16 vCPUs (Intel Xeon).", "Together these used 54 vCPU-minutes."]}}